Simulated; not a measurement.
{"formula": "BaCdOSe", "space_group": "P6_3mc", "property": "effective masses", "method": {"name": "r²SCAN+rVV10 without spin–orbit coupling or phonons, as the bare bands' conductivity masses, averaged over each edge's carriers at 300 K", "program": "The DFT code and BoltzTraP2 26.3.1", "known_error": "In our tests against HSE06 with spin–orbit coupling, r²SCAN's mean masses were 8% off for the electrons of 12 semiconductors and 13% off for the holes of nine, which were mostly too light."}, "notes": ["A carrier's mass is the harmonic mean over directions.", "The distance to the next band is the least at one k-point, among the states within 0.1 eV of the edge.", "The remaining notes are on the crystal's structure and ground state.", "The gap of an oxide of Zn, Cd, In or tetravalent Sn in r²SCAN+rVV10 is often half the real one."], "structure": {"cell": {"a": 4.292, "c": 12.529}, "sites": [["Ba", "2b", "1/3", "2/3", 0], ["Cd", "2a", 0, 0, 0.2236], ["O", "2a", 0, 0, 0.0545], ["Se", "2b", "1/3", "2/3", 0.3032]], "relaxed_in": "r²SCAN+rVV10", "starting_structure": "a calculated one from the Open Quantum Materials Database"}, "values": {"electron_mass_mₑ": 0.23, "electron_masses_by_direction_mₑ": {"in the ab plane": 0.19, "along c": 0.4}, "electron_density_of_states_mass_mₑ": 0.24, "effective_density_of_conduction_states_at_300_K_per_cm3": 2.9e+18, "conduction_bottom_at": "Γ", "distance_to_the_next_conduction_band_eV": 0.49, "hole_mass_mₑ": 1.2, "hole_masses_by_direction_mₑ": {"in the ab plane": 0.92, "along c": 2.4}, "hole_density_of_states_mass_mₑ": 1.9, "effective_density_of_valence_states_at_300_K_per_cm3": 6.3e+19, "valence_top_at": "Γ", "distance_to_the_next_valence_band_eV": 0.0}, "ground_state": {"method": "r²SCAN+rVV10", "program": "dft", "energy_above_hull_meV_per_atom": 0, "magnetic_order": "none"}, "notes_on_the_results": {"notes": ["Two bands meet at the valence top, to within 5 meV."]}, "run_times": {"this_property": ["r²SCAN+rVV10 single point with band energies, 4 runs (8 atoms, 54 k-points): from 9 s (bands at 42 k-points) to 35 s (bands at 51 k-points) on 4 vCPUs, summing to 70 s.", "r²SCAN+rVV10 single point with band energies, 2 runs (8 atoms, 54 k-points, bands at 320 k-points): 7 to 21 s each on 16 vCPUs.", "BoltzTraP2, band interpolation and Boltzmann transport (8 atoms, 7 bands, 167 irreducible k-points): 18 s on 4 vCPUs (AMD EPYC).", "Together these used 13 vCPU-minutes."]}}